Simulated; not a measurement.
{"formula": "Sc4SiC2Bi", "space_group": "P-6m2", "property": "orbital make-up of the electronic states", "method": {"name": "r²SCAN, with Löwdin's projections of the states", "program": "our DFT code", "known_error": "In our tests on 61 crystals, our DFT code and VASP agreed within 0.05 eV on a centre and 1 point on a share nine times in ten, but another choice of orbitals often changes a share by 10 to 60% of itself, and typically moves a centre by 0.1 eV, or by 0.3 for an early metal's d and 0.7 for a metal's p."}, "notes": ["Our DFT code projects the states on free atoms' orbitals, made orthogonal by Löwdin's method, and our own script averages over energy, so counts and shares are approximate.", "A shell's centre is the mean energy of the middle 80% of its filled states, over all its element's atoms, and its marks are the means around their 10% and 90% points. Its count includes its share of the bonds, so a formally empty shell has one too.", "Energies are from the Fermi level, and states are counted down to −17 eV. A shell may have gaps between its marks, so its centre is a mean and needn't be a level. Weight in a distant band can pull a mark far out, and the centre too.", "Densities of states are of both spins, and are converged to about 5%, except beside narrow peaks and in dips. Those at the Fermi level are averaged over about 0.1 eV, so beside a steep edge they take in its tail.", "The rest of the states lies in shells that aren't named, such as most elements' outer s, or in no orbital, as between the atoms. Most metals' empty p shells aren't projected on, so their neighbours' counts and shares take in part of that weight.", "The d shell of Sc is wide enough to take in part of the neighbours' states, so its weight in the filled states and at the Fermi level can be too high.", "These states are calculated without spin–orbit coupling, which would split Bi 6p."], "structure": {"cell": {"a": 3.39, "c": 14.165}, "sites": [["Sc", "2g", 0, 0, 0.32], ["Sc", "2h", "1/3", "2/3", 0.1491], ["Si", "1a", 0, 0, 0], ["C", "2i", "2/3", "1/3", 0.2408], ["Bi", "1d", "1/3", "2/3", 0.5]], "relaxed_in": "r²SCAN", "starting_structure": "a calculated one from the Open Quantum Materials Database"}, "values": {"filled_shells": {"Sc 3d": {"electrons_per_atom": 1.7, "centre_eV": null, "lower_mark_eV": null, "upper_mark_eV": -0.9}, "Si 3p": {"electrons_per_atom": 3.0, "centre_eV": -1.99, "lower_mark_eV": -4.6, "upper_mark_eV": -0.8}, "C 2p": {"electrons_per_atom": 3.5, "centre_eV": -2.13, "lower_mark_eV": -3.4, "upper_mark_eV": -1.4}, "Bi 6s": {"electrons_per_atom": 1.8, "centre_eV": -11.38, "lower_mark_eV": -13.1, "upper_mark_eV": -7.3}, "Bi 6p": {"electrons_per_atom": 3.6, "centre_eV": -3.19, "lower_mark_eV": null, "upper_mark_eV": -1.1}}, "states_at_the_fermi_level_per_eV_per_atom": 0.3, "mean_states_per_eV_per_atom_in_ranges_from_the_fermi_level": {"−1.5 to 0 eV": 0.42, "−0.3 to 0 eV": 0.23, "0 to 0.3 eV": 0.33, "0 to 1.5 eV": 0.45}, "shares_at_the_fermi_level_percent": {"Sc 3d": 67, "Si 3p": 14, "Bi 6p": 13, "C 2p": 1, "Bi 6s": 1, "the rest": 5}, "states_at_the_fermi_level_per_eV_per_atom_of_its_element": {"Sc 3d": 0.41, "Si 3p": 0.33, "C 2p": 0.015, "Bi 6s": 0.016, "Bi 6p": 0.31}}, "ground_state": {"method": "r²SCAN", "program": "our DFT code", "energy_above_hull_meV_per_atom": 47, "magnetic_order": "none"}, "notes_on_the_results": {"notes": ["Part of Sc 3d lies far down, among the s bands, which pull its lower mark down to −7.5 eV, and can pull its centre too, which comes out at −2.36 eV, so neither is given as a value.", "Part of Bi 6p lies far down, among the s bands, which pull its lower mark down to −6.1 eV, so that isn't given as a value.", "Within 1.5 eV of the Fermi level the density of states, per eV and atom and averaged over about 0.1 eV, is highest (1.93) at the lower end of that range. Within 1.5 eV of the Fermi level it is lowest (0.16) at −0.65 eV."]}, "run_times": {"this_property": ["Our DFT code, r²SCAN single point with density of states (8 atoms, 432 k-points, 2,420-point k-mesh for the density of states): 50 s on 4 vCPUs (AMD EPYC)."]}}